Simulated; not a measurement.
{"formula": "Ti6Sn2P", "space_group": "P-62m", "property": "relaxed structure and formation energy", "method": {"name": "r²SCAN", "program": "dft", "known_error": "On alloys and other crystals with few anions or none in our tests, it missed measured formation enthalpies by 0.05 eV per atom and volumes by 1.5% on average. Its competing phases and elements may have used one too. Put on one zero, their energies agreed within 0.13 meV per atom in nine of ten, but about one magnetic run in fifty ended in another state."}, "notes": ["A learned potential took the relaxation's first steps, and DFT finished it. No distortion of lower symmetry was looked for, except any that an order of spins or orbitals brings, so the crystal may be unstable against one.", "The values with spin–orbit coupling rest on a further run, with no atom moved. All the others leave it out.", "The hull is built from a list of measured and predicted phases of these elements, in the same method. Most of those were relaxed by a learned potential and then loosely by DFT, which in a few left the potential's cell as it was.", "In our tests the cohesive energies of 22 transition metals missed by 0.4 eV per atom on average, and a compound carries its elements' errors in proportion.", "The states at the Fermi level are averaged over about 0.1 eV.", "A label such as Ti1 counts that element's sites, in the structure's order.", "Our list of phases has no other structure of this formula, so none was compared.", "r²SCAN puts grey tin, the reference for Sn, about 0.1 eV per atom too far below white tin, the metal (against the real difference in Mehl et al., arXiv:2010.07168). So a metal's formation energy can be about 0.1 eV too high for each Sn atom, as our fit to measured intermetallics also finds, with a wide scatter. That changes its energy above the hull only where elemental Sn is a competing phase."], "structure": {"cell": {"a": 7.143, "c": 3.557}, "sites": [["Ti", "3f", 0.2371, 0, 0], ["Ti", "3g", 0.6265, 0, 0.5], ["Sn", "2c", "1/3", "2/3", 0], ["P", "1b", 0, 0, 0.5]], "relaxed_in": "r²SCAN", "before_relaxation": {"source": "a calculated one from the Open Quantum Materials Database", "space_group": "P-62m", "cell": {"a": 7.194, "c": 3.526}, "sites": [["Ti", "3f", 0.2383, 0, 0], ["Ti", "3g", 0.6314, 0, 0.5], ["Sn", "2c", "1/3", "2/3", 0], ["P", "1b", 0, 0, 0.5]]}}, "values": {"formation_energy_eV_per_atom": -0.67, "energy_above_hull_meV_per_atom": 0, "cohesive_energy_eV_per_atom": 4.89, "band_gap_eV": 0.0, "states_at_fermi_level_per_eV_per_atom": 0.66, "unenhanced_sommerfeld_coefficient_mJ_per_K2_per_mol_of_atoms": 1.56, "density_g_per_cm3": 5.87, "volume_Å3_per_atom": 17.47, "magnetic_order": "none", "formation_energy_with_spin_orbit_eV_per_atom": -0.671, "band_gap_with_spin_orbit_eV": 0.0, "states_at_fermi_level_with_spin_orbit_per_eV_per_atom": 0.66, "dimensions_of_bonding": 3, "is_polar": false, "nearest_neighbours_Å": {"Ti–P": 2.46, "Ti–Sn": 2.79}, "neighbours": {"Ti1": "2 P at 2.46 Å (93° apart), 2 Sn at 2.79 Å and 8 Ti (2 at 2.93, 4 at 2.94 and 2 at 3.30 Å)", "Ti2": "1 P at 2.67 Å, 4 Sn at 2.87 Å and 6 Ti (4 at 2.94 and 2 at 3.30 Å)", "Sn": "9 Ti (3 at 2.79 and 6 at 2.87 Å)", "P": "9 Ti (6 at 2.46 and 3 at 2.67 Å) [PTi₉ tricapped trigonal prism]"}, "shortest_distances_of_other_pairs_Å": {"Sn–Sn": 3.56}, "lowest_mixture_of_other_formulas": [{"formula": "Ti2Sn", "space_group": "P6_3/mmc", "share_of_atoms": 0.667, "formation_energy_eV_per_atom": -0.382, "structure_is_from": "the Materials Project"}, {"formula": "Ti2P", "space_group": "Pnma", "share_of_atoms": 0.333, "formation_energy_eV_per_atom": -1.165, "structure_is_from": "OQMD"}], "energy_above_that_mixture_meV_per_atom": -27}, "notes_on_the_results": {"notes": ["The formation energy is relative to ω-Ti (lower in r²SCAN than its usual form), grey Sn and black P (measured enthalpies usually start from red P or else from white P, which lies higher).", "The relaxed crystal is itself among the listed phases, one from OQMD.", "No lower state came from starting with parallel or opposed spins."]}, "run_times": {"relaxation_and_ground_state": ["The learned potential PET-MAD, first guess at the structure, which DFT may not use (9 atoms): 15 s on 4 vCPUs (AMD EPYC).", "r²SCAN single point, 10 runs (9 atoms): from 11 s (250 k-points, light settings) to 42 s (250 k-points, spin-polarised, light settings) on 4 vCPUs (AMD EPYC), summing to 3.7 min.", "r²SCAN single point, 2 runs (18 atoms, spin-polarised, light settings): 14 s (5×5×5 k-mesh) and 32 s (180 k-points) on 16 vCPUs (AMD EPYC).", "r²SCAN relaxation (9 atoms, 297 k-points, 5 steps): 29 s on 4 vCPUs (AMD EPYC).", "r²SCAN single point with band energies (9 atoms, 396 k-points, bands at 132 k-points): 11 s on 16 vCPUs (AMD EPYC).", "r²SCAN single point with density of states (9 atoms, 128 k-points, 1,024-point k-mesh for the density of states): 21 s on 4 vCPUs (AMD EPYC).", "r²SCAN+SOC single point with density of states (9 atoms, 128 k-points, 1,024-point k-mesh for the density of states): 24 s on 16 vCPUs (AMD EPYC).", "Together these used 41 vCPU-minutes."]}}